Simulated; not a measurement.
{"formula": "Sr2YAlTe5", "space_group": "Cmc2_1", "property": "electronic permittivity and Born charges", "method": {"name": "HSE06 perturbation theory, with the ions held, on the structure from r²SCAN+rVV10", "program": "dft", "known_error": "In our tests of HSE06 on 19 crystals without moments, the electronic permittivity was typically 2% from the measured one, and at worst 35% too low."}, "notes": ["The indices and the reflectance, at normal incidence, hold well below the gap and above the vibrations, and the polarisability is by Clausius and Mossotti's relation. A single permittivity is a mean over directions, and the single index and the reflectance follow from the mean electronic permittivity. The principal indices are listed lowest first, and the birefringence is their spread.", "Tensors have x along a and y in the plane of a and b, and a Born tensor is that of the atom at its site's listed position, with a row for each direction of the field. An element's sites are numbered in the structure's order.", "The structure's stability wasn't tested in HSE06.", "The values leave out spin–orbit coupling.", "The remaining notes are on the crystal's structure and ground state.", "The gap in r²SCAN+rVV10 is typically 20 to 30% too narrow, by our tests.", "With spin–orbit coupling a gap in r²SCAN+rVV10 is usually too narrow, so it needn't be nearer the real one than the gap without."], "caution": "Some of these results are doubtful; see the notes after them.", "values": {"electronic_permittivity": 6.86, "refractive_index": 2.62, "principal_refractive_indices": [2.578, 2.623, 2.655], "birefringence": 0.077, "reflectance_below_the_gap": 0.2, "electronic_polarisability_Å3_per_formula_unit": 47.0, "electronic_permittivity_tensor": [[7.05, 0, 0], [0, 6.65, 0], [0, 0, 6.88]], "born_charges_e": [{"site": "Sr1", "mean": 2.62, "tensor": [[2.44, 0, 0], [0, 2.56, 0.27], [0, 0.17, 2.85]]}, {"site": "Sr2", "mean": 2.74, "tensor": [[2.64, 0, 0], [0, 2.8, -0.31], [0, 0.09, 2.78]]}, {"site": "Y", "mean": 3.45, "tensor": [[4.16, 0, 0], [0, 3.32, -0.4], [0, -0.36, 2.87]]}, {"site": "Al", "mean": 2.31, "tensor": [[2.65, 0, 0], [0, 2.26, 0.23], [0, 0.29, 2.01]]}, {"site": "Te1", "mean": -1.93, "tensor": [[-2.49, 0, 0], [0, -2.03, 0.05], [0, 0.01, -1.28]]}, {"site": "Te2", "mean": -2.5, "tensor": [[-3.15, 0, 0], [0, -1.67, 0.05], [0, 0, -2.68]]}, {"site": "Te3", "mean": -2.24, "tensor": [[-2.36, 0, 0], [0, -2.23, -0.15], [0, -0.21, -2.11]]}, {"site": "Te4", "mean": -2.41, "tensor": [[-2.12, 0, 0], [0, -2.69, -0.05], [0, -0.1, -2.43]]}, {"site": "Te5", "mean": -2.03, "tensor": [[-1.77, 0, 0], [0, -2.31, -0.06], [0, -0.16, -2.01]]}]}, "structure": {"cell": {"a": 4.361, "b": 19.802, "c": 13.788}, "sites": [["Sr", "4a", 0, 0.1196, 0], ["Sr", "4a", 0, 0.1237, 0.3566], ["Y", "4a", 0, 0.2044, 0.6563], ["Al", "4a", 0, 0.4393, 0.255], ["Te", "4a", 0, 0.0429, 0.6451], ["Te", "4a", 0, 0.2945, 0.0046], ["Te", "4a", 0, 0.3124, 0.3172], ["Te", "4a", 0, 0.3554, 0.6767], ["Te", "4a", 0, 0.5014, 0.4177]], "relaxed_in": "r²SCAN+rVV10", "starting_structure": "a calculated one from the Alexandria database"}, "ground_state": {"method": "r²SCAN+rVV10", "program": "dft", "energy_above_hull_meV_per_atom": 9, "magnetic_order": "none"}, "notes_on_the_results": {"notes": ["Those differ slightly, which adds to the error of any difference between the runs, and can by itself fail a check.", "The field's first k-mesh was too coarse, so HSE06's response is from a finer one.", "Where the gap without exact exchange is narrow or closed, as it is here, HSE06's electronic permittivity can be far off."]}, "run_times": {"this_property": ["HSE06 single point (18 atoms, 10 k-points): 37 s on 16 vCPUs (Intel Xeon).", "HSE06 DFPT permittivity and Born charges with their ground state (18 atoms, 10 k-points): 23 min on 32 vCPUs (Intel Xeon).", "r²SCAN DFPT permittivity and Born charges with their ground state (18 atoms, 10 k-points): 2.0 min on 16 vCPUs (Intel Xeon).", "r²SCAN DFPT permittivity and Born charges with their ground state (18 atoms, 24 k-points, 162-point k-mesh for the density and further k-points of its own for the field's response): 5.2 min on 16 vCPUs (Intel Xeon).", "HSE06 DFPT permittivity and Born charges with their ground state (18 atoms, 40 k-points, further k-points of its own for the field's response): 12 min on 32 vCPUs (Intel Xeon).", "Together these used 21 vCPU-hours."]}}